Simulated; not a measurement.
{"formula": "LaPt7Sb2P2", "space_group": "I4/mmm", "property": "Bader charges", "method": {"name": "r²SCAN, with Bader's analysis of the density", "program": "our DFT code", "known_error": "In our tests on over 100 crystals, our DFT code's and VASP's mean charges of an element differed by 0.01 e in the median, and by about 0.3 e at most, in perchlorates, where our DFT code's match a calculation with all the electrons."}, "notes": ["Sites are numbered by element in the order of the structure's list, and are given only where an element's atoms differ by 0.05 e or more.", "A Bader charge is not an oxidation state: in a salt it's usually smaller, and in an alloy it also counts how the atoms share the space.", "Our own script averages the atoms' charges, and gives any maximum of the density on a bond between two like atoms of a non-metal or metalloid to those atoms.", "Electrons between the atoms, as in an electride, count as an atom's unless the density has a maximum there.", "The values leave out spin–orbit coupling."], "structure": {"cell": {"a": 3.978, "c": 29.834}, "sites": [["La", "2a", 0, 0, 0], ["Pt", "2b", 0, 0, 0.5], ["Pt", "4e", 0, 0, 0.3019], ["Pt", "8g", 0, 0.5, 0.0794], ["Sb", "4e", 0, 0, 0.2121], ["P", "4e", 0, 0, 0.3786]], "relaxed_in": "r²SCAN", "starting_structure": "a calculated one from the Alexandria database"}, "values": {"mean_charges_e": {"La": 1.56, "Pt": -0.5, "Sb": 0.64, "P": 0.34}, "charges_of_unlike_sites_e": {"Pt1": -0.73, "Pt2": -0.68, "Pt3": -0.36}, "mean_basin_volumes_Å3": {"La": 16.7, "Pt": 20.6, "Sb": 23.0, "P": 14.7}}, "ground_state": {"method": "r²SCAN", "program": "our DFT code", "energy_above_hull_meV_per_atom": 122, "magnetic_order": "none"}, "run_times": {"this_property": ["Our DFT code, r²SCAN single point with Bader charges (12 atoms, 400 k-points): 75 s on 4 vCPUs (Intel Xeon)."]}}